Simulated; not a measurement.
{"formula": "La6As2PS3", "space_group": "C2/m", "property": "plasma frequency and Fermi velocity", "method": {"name": "r²SCAN+rVV10", "program": "The DFT code and BoltzTraP2 26.3.1", "known_error": "In our tests on 28 metals, its plasma frequencies missed the measured ones by 13% in the median and were mostly too high, most of all in the magnets Fe and FeSn, at 1.7 and 2.6 times the measured."}, "notes": ["BoltzTraP2 interpolated the bands from 4483 irreducible k-points. The sums over the Fermi surface are at 300 K, without spin–orbit coupling. The plasma frequency is Drude's, unscreened. All electrons are taken to have one mean free path λ, which isn't calculated. Correlations that make electrons heavier are left out."], "values": {"plasma_frequency_eV": 3.91, "rms_fermi_velocity_1e5_m_per_s": 6.64, "resistivity_times_mean_free_path_1e-16_ohm_m2": 22.2, "lowest_plasma_frequency_eV": 3.77, "highest_plasma_frequency_eV": 4.18, "resistivity_times_mean_free_path_along_best_axis_1e-16_ohm_m2": 19.8, "resistivity_times_mean_free_path_along_worst_axis_1e-16_ohm_m2": 23.8}, "structure": {"cell": {"a": 18.476, "b": 4.251, "c": 8.477, "beta": 102.81}, "sites": [["La", "4i", 0.1648, 0, 0.0804], ["La", "4i", 0.1659, 0, 0.5846], ["La", "4i", 0.4993, 0, 0.2451], ["As", "4i", 0.3335, 0, 0.6668], ["P", "2a", 0, 0, 0], ["S", "2c", 0, 0, 0.5], ["S", "4i", 0.3327, 0, 0.1665]], "relaxed_in": "r²SCAN+rVV10", "starting_structure": "a calculated one from the Alexandria database"}, "ground_state": {"method": "r²SCAN+rVV10", "program": "dft", "energy_above_hull_meV_per_atom": 4, "magnetic_order": "none"}, "notes_on_the_results": {"notes": ["The plasma frequency is 4.18 eV at 9° from [10−1], 3.78 along b and 3.77 at 31° from the normal to the ab plane, with a root mean square of 3.91. On their own k-mesh, these sums have 0.36 states per eV and atom at the Fermi level.", "The resistivity times λ is 19.8 × 10⁻¹⁶ Ω m² at 8° from [10−1], 23.4 at 30° from the normal to the ab plane and 23.8 along b, with a harmonic mean of 22.2."]}, "run_times": {"this_property": ["r²SCAN+rVV10 single point with band energies, 11 runs (12 atoms, 162 k-points): from 18 s (bands at 69 k-points) to 96 s (bands at 1,494 k-points) on 16 vCPUs (AMD EPYC), summing to 9.3 min.", "BoltzTraP2, band interpolation and Boltzmann transport, 4 runs (12 atoms, 5 bands): from 3 s (69 irreducible k-points) to 10 s (1,453 irreducible k-points) on 4 vCPUs (AMD EPYC), summing to 21 s.", "BoltzTraP2, band interpolation and Boltzmann transport (12 atoms, 5 bands, 4,483 irreducible k-points): 60 s on 32 vCPUs (AMD EPYC).", "Together these used 3.0 vCPU-hours."]}}